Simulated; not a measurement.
{"formula": "CaLa3In12", "space_group": "P4/mmm", "property": "relaxed structure and formation energy", "method": {"name": "r²SCAN", "program": "dft", "known_error": "On alloys and other crystals with few anions or none in our tests, it missed measured formation enthalpies by 0.05 eV per atom and volumes by 1.5% on average. Its competing phases and elements may have used any of our builds. Put on one zero, their energies agreed within 0.13 meV per atom in nine of ten, but about one magnetic run in fifty ended in another state."}, "notes": ["A learned potential took the relaxation's first steps, and DFT finished it. No distortion of lower symmetry was looked for, except any that an order of spins or orbitals brings, so the crystal may be unstable against one.", "The hull is built from a list of measured and predicted phases of these elements, in the same method. Most of those were relaxed by a learned potential and then loosely by DFT, which in a few left the potential's cell as it was.", "The states at the Fermi level are averaged over about 0.1 eV.", "A label such as La1 counts that element's sites, in the structure's order.", "The formation energy is relative to fcc Ca, double hcp La and tetragonal In.", "Our list of phases has no other structure of this formula, so none was compared."], "values": {"formation_energy_eV_per_atom": -0.541, "energy_above_hull_meV_per_atom": 21, "cohesive_energy_eV_per_atom": 3.21, "band_gap_eV": 0.0, "states_at_fermi_level_per_eV_per_atom": 0.58, "unenhanced_sommerfeld_coefficient_mJ_per_K2_per_mol_of_atoms": 1.36, "density_g_per_cm3": 7.11, "volume_Å3_per_atom": 26.77, "magnetic_order": "none", "dimensions_of_bonding": 3, "is_polar": false, "nearest_neighbours_Å": {"Ca–In": 3.3, "In–In": 3.3, "La–In": 3.36}, "neighbours": {"Ca": "12 In (8 at 3.30 and 4 at 3.36 Å) [cuboctahedron]", "La1 and La2": "12 In at 3.36 to 3.38 Å [cuboctahedron]", "In1": "8 In at 3.30 Å and 4 Ca at 3.36 Å [cuboctahedron]", "In2 and In3": "4 La at 3.36 Å and 8 In at 3.33 to 3.43 Å [cuboctahedron]", "In4": "2 Ca at 3.30 Å, 8 In (2 at 3.30, 4 at 3.36 and 2 at 3.43 Å) and 2 La at 3.38 Å [cuboctahedron]", "In5": "8 In (2 at 3.33, 4 at 3.36 and 2 at 3.37 Å) and 4 La (2 at 3.37 and 2 at 3.38 Å) [cuboctahedron]"}, "lowest_mixture_of_other_formulas": [{"formula": "LaIn3", "space_group": "P6_3/mmc", "share_of_atoms": 0.667, "formation_energy_eV_per_atom": -0.598, "structure_is_by_analogy": true}, {"formula": "CaIn2", "space_group": "P6_3/mmc", "share_of_atoms": 0.188, "formation_energy_eV_per_atom": -0.594, "structure_is_from": "the Materials Project"}, {"formula": "LaIn6", "space_group": "P4/nbm", "share_of_atoms": 0.146, "formation_energy_eV_per_atom": -0.353, "structure_is_by_analogy": true}], "energy_above_that_mixture_meV_per_atom": 21}, "structure": {"cell": {"a": 4.75, "c": 18.987}, "sites": [["Ca", "1a", 0, 0, 0], ["La", "1b", 0, 0, 0.5], ["La", "2g", 0, 0, 0.2476], ["In", "1c", 0.5, 0.5, 0], ["In", "1d", 0.5, 0.5, 0.5], ["In", "2h", 0.5, 0.5, 0.2511], ["In", "4i", 0, 0.5, 0.1207], ["In", "4i", 0, 0.5, 0.374]], "relaxed_in": "r²SCAN", "before_relaxation": {"source": "a calculated one from the Alexandria database", "space_group": "P4/mmm", "cell": {"a": 4.781, "c": 19.014}, "sites": [["Ca", "1a", 0, 0, 0], ["La", "1b", 0, 0, 0.5], ["La", "2g", 0, 0, 0.2476], ["In", "1c", 0.5, 0.5, 0], ["In", "1d", 0.5, 0.5, 0.5], ["In", "2h", 0.5, 0.5, 0.2507], ["In", "4i", 0, 0.5, 0.1215], ["In", "4i", 0, 0.5, 0.374]]}}, "notes_on_the_results": {"notes": ["The relaxed crystal is itself among the listed phases, one from Alexandria.", "No lower state came from starting with parallel or opposed spins."]}, "run_times": {"relaxation_and_ground_state": ["The learned potential PET-MAD, first guess at the structure, which DFT may not use (16 atoms): 13 s on 4 vCPUs (Intel Xeon).", "r²SCAN single point, 8 runs (16 atoms): from 14 s (72 k-points, light settings) to 27 s (72 k-points, spin-polarised, light settings) on 4 vCPUs (AMD EPYC), summing to 2.9 min.", "r²SCAN single point, 6 runs: from 8 s (32 atoms, 36 k-points, spin-polarised, light settings) to 22 s (32 atoms, 64 k-points, spin-polarised, light settings) on 16 vCPUs (AMD EPYC), summing to 98 s.", "r²SCAN relaxation (16 atoms, 98 k-points, 5 steps): 17 s on 16 vCPUs (AMD EPYC).", "r²SCAN single point with band energies (16 atoms, 144 k-points, bands at 75 k-points): 19 s on 16 vCPUs (AMD EPYC).", "Together these used 48 vCPU-minutes."]}}